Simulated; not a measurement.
{"formula": "Na3Bi2ScSe6", "space_group": "C2/m", "property": "Bader charges", "method": {"name": "r²SCAN+rVV10, with Bader's analysis of the density", "program": "our DFT code", "known_error": "In our tests on over 100 crystals, our DFT code's and VASP's mean charges of an element differed by 0.01 e in the median, and by about 0.3 e at most, in perchlorates, where our DFT code's match a calculation with all the electrons."}, "notes": ["A Bader charge is not an oxidation state: in a salt it's usually smaller, and in an alloy it also counts how the atoms share the space.", "Our own script averages the atoms' charges, and gives any maximum of the density on a bond between two like atoms of a non-metal or metalloid to those atoms.", "The values leave out spin–orbit coupling.", "The remaining notes are on the crystal's structure and ground state.", "Without spin–orbit coupling, the gap in r²SCAN+rVV10 of a compound of Pb, Bi or Po can be far wider than the real one, as it is in PbTe and Bi₂Te₃.", "With spin–orbit coupling a gap in r²SCAN+rVV10 is usually too narrow, so it needn't be nearer the real one than the gap without."], "values": {"mean_charges_e": {"Na": 0.86, "Bi": 1.2, "Sc": 1.83, "Se": -1.13}, "mean_basin_volumes_Å3": {"Na": 9.6, "Bi": 23.0, "Sc": 11.1, "Se": 36.0}}, "structure": {"cell": {"a": 7.114, "b": 12.331, "c": 7.287, "beta": 109.09}, "sites": [["Na", "2a", 0, 0, 0], ["Na", "4g", 0, 0.3252, 0], ["Bi", "4h", 0, 0.1654, 0.5], ["Sc", "2d", 0, 0.5, 0.5], ["Se", "4i", 0.2646, 0, 0.7342], ["Se", "8j", 0.2349, 0.3429, 0.733]], "relaxed_in": "r²SCAN+rVV10", "starting_structure": "a calculated one from the Alexandria database"}, "ground_state": {"method": "r²SCAN+rVV10", "program": "our DFT code", "energy_above_hull_meV_per_atom": 9, "magnetic_order": "none"}, "run_times": {"this_property": ["Our DFT code, r²SCAN+rVV10 single point with Bader charges (12 atoms, 135 k-points): 12 s on 16 vCPUs (Intel Xeon)."]}}